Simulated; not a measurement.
{"formula": "Li4CoMnO6", "space_group": "C2", "property": "Bader charges", "method": {"name": "r²SCAN+U (U = 2.3 eV on Co and 1.7 eV on Mn), with Bader's analysis of the density", "program": "our DFT code", "known_error": "In our tests on over 100 crystals, our DFT code's and VASP's mean charges of an element differed by 0.01 e in the median, and by about 0.3 e at most, in perchlorates, where our DFT code's match a calculation with all the electrons."}, "notes": ["Sites are numbered by element in the order of the structure's list, and are given only where an element's atoms differ by 0.05 e or more.", "A Bader charge is not an oxidation state: in a salt it's usually smaller, and in an alloy it also counts how the atoms share the space.", "Our own script averages the atoms' charges, and gives any maximum of the density on a bond between two like atoms of a non-metal or metalloid to those atoms.", "The remaining notes are on the crystal's structure and ground state.", "In our tests on oxides, the gap in r²SCAN with a U missed measured ones by 0.5 eV on average, and was about as often too wide as too narrow.", "r²SCAN+U can choose the wrong magnetic order, or give one to a crystal that really has none."], "caution": "The crystal's structure or ground state is in some doubt; see the notes after the results.", "values": {"mean_charges_e": {"Li": 0.9, "Co": 1.66, "Mn": 1.99, "O": -1.21}, "charges_of_unlike_sites_e": {"O1": -1.23, "O2": -1.17, "O3": -1.22}, "mean_basin_volumes_Å3": {"Li": 2.8, "Co": 6.6, "Mn": 6.5, "O": 12.2}}, "structure": {"cell": {"a": 4.9, "b": 8.432, "c": 4.99, "beta": 109.57}, "sites": [["Li", "2a", 0, 0, 0], ["Li", "2a", 0, 0.3225, 0], ["Li", "2a", 0, 0.6746, 0], ["Li", "2b", 0, 0.1658, 0.5], ["Co", "2b", 0, 0.8328, 0.5], ["Mn", "2b", 0, 0.496, 0.5], ["O", "4c", 0.2179, 0.6654, 0.7259], ["O", "4c", 0.2501, 0.4827, 0.2787], ["O", "4c", 0.2527, 0.3423, 0.7259]], "relaxed_in": "r²SCAN+U (U = 2.3 eV on Co and 1.7 eV on Mn)", "starting_structure": "a calculated one from the Open Quantum Materials Database"}, "ground_state": {"method": "r²SCAN+U", "program": "our DFT code", "energy_above_hull_meV_per_atom": 4, "magnetic_order": "antiferromagnetic", "kind_of_order_is_decided_in_this_method": false}, "notes_on_the_results": {"notes": ["The remaining notes are on the crystal's structure and ground state.", "The magnetic order is undecided, since the lowest states are too close to rank with confidence."]}, "run_times": {"this_property": ["Our DFT code, r²SCAN+U single point with Bader charges (24 atoms, 224 k-points, spin-polarised): 66 s on 16 vCPUs (Intel Xeon)."]}}